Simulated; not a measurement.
{"material": "amorphous SiO₂/largely crystalline HfO₂ with an oxide layer of 50% Tb and 50% Zr", "family": "dipole layers between amorphous silica and largely crystalline hafnia", "design": {"dopant": "Zr", "codopant": "Tb", "share": 50}, "added_cations_1e14_per_cm2": {"Tb": 3.63, "Zr": 3.63}, "method": "Learned potentials made this structure. NEP89 quenched the two films, and PET-MAD relaxed them, and then, with every mass set to 25 u, melted the middle of the stack at 5000 K, held it at 3200 K for 4.5 ps, cooled it to 1400 K in 9 ps and then to 100 K, and relaxed it. r²SCAN in our DFT code at 500 eV (PAW, Γ point, dipole correction) then relaxed it for up to 12 steps, towards 0.12 eV/Å. Atoms tagged 0 stayed where the potentials put them, and those tagged 2 moved as one body. The undoped stacks' and crystalline oxides' values were calculated beforehand in our DFT code, with the same PAW files. A threshold shift is the vacuum step of a blank, which is the same stack with a layer of HfO₂, less this stack's. The learned potential is poor for open 4f shells, so it melted Y in place of Tb, and only the DFT relaxation tells the two apart. There Tb is trivalent, with its 4f electrons held in the core, so their levels are left out of the gap.", "check_against_measurements": "This method missed its check: for six elements, differences between mean shifts were 0.32 V off, where 0.25 was allowed and predicting no change gives 0.44. That supports a large change's direction, and not its size. The other quantities are unchecked. No measured shift was compared for Tb. No measured shift was compared for Zr.", "limits": "There is no silicon channel, gate metal or fixed charge, and the layer was put at the interface by hand. The potentials have no explicit long-range electrostatics. PET-MAD's energies favour large dipoles more than r²SCAN's do, so it probably exaggerates differences between layers. The slab's free faces can set its gap. The melt's height is fixed by an assumed volume for each oxide, which the added thickness mostly repeats.", "note": "This is one small glass. Its step scatters from glass to glass by 0.6 to 1.2 V, depending on the layer, so only the mean of many is a prediction. A state's shares are as our DFT code divides it among the atoms, and another division would give other shares.", "caution": "Some of these results are doubtful; see the notes after them.", "zero_of_the_shifts": "The blank only adds HfO₂ to HfO₂, which should shift nothing, yet its vacuum step lies 0.26 ± 0.05 V from that of the stack with no layer, for an unknown cause. So the zero of these shifts is unsure by about that much, and those from the blank were mostly more negative than the measured ones.", "threshold_shift_of_all_cells_V": {"mean": -0.348, "standard_error": 0.06, "cells": 125, "mean_from_the_stack_with_no_layer": -0.085}, "r2SCAN": {"vacuum_step_hafnia_less_silica_eV": -1.325, "slab_gap_eV": 4.038, "highest_filled_state_shares": {"O": 0.95, "Si": 0.0, "Hf": 0.05, "Zr": 0.0, "Tb": 0.0}, "lowest_empty_state_shares": {"O": 0.41, "Si": 0.01, "Hf": 0.3, "Zr": 0.27, "Tb": 0.01}, "threshold_shift_V": 0.577, "largest_force_left_eV_per_angstrom": 0.079, "dopants": {"Tb": {"effective_coordination_number": 5.39, "oxygen_bond_angstrom": 2.298, "share_of_its_oxygens_on_Si": 0.47, "share_of_its_oxygens_on_Hf": 0.53}, "Zr": {"effective_coordination_number": 5.1, "oxygen_bond_angstrom": 2.081, "share_of_its_oxygens_on_Si": 0.18, "share_of_its_oxygens_on_Hf": 0.82}}, "Si_O_Si_bridges": 42, "oxygens_on_one_Si": 12, "O_O_bonds": 0}, "structure_from_the_learned_potentials": {"cell_angstrom": [10.5, 10.5, 29.0], "elements": "O Si Si O Si Si O O O O O O O O Si Si O Si O O Si O Si O O O O O O O O O Si Si Si Si O Si O O O O O O O O O Si Si Si O O Si O Si Si Si O O Si O Si O O O O O O O O Si O O O O Hf O Hf Hf O O Hf O O Hf O O O O O O O O O Hf O O O O Hf Hf O Hf Hf Hf O O Hf O Hf O O Hf Hf Hf O Hf O Hf Hf O Hf O O O O O O O O O O O O Hf O O Hf O O Hf Hf O O O O O O Zr Zr O O Tb O O Tb O Zr Zr O O O O O Tb Tb", "tags": "0011110101001001111010101000011110000011100111111000010001011110000010012121122121112112222211121212122112222122222112121111111221211112222112121111111111111111111111", "positions_angstrom": [[3.792, 8.636, 7.669], [7.759, 6.128, 5.936], [9.826, 1.139, 9.514], [2.611, 5.377, 18.472], [0.291, 8.59, 9.032], [3.137, 0.118, 11.814], [2.529, 9.743, 5.74], [4.287, 5.056, 9.877], [0.84, 8.974, 7.543], [9.689, 7.392, 8.951], [9.82, 1.981, 8.071], [0.315, 0.647, 6.051], [1.424, 8.07, 10.1], [5.934, 2.507, 5.645], [5.158, 8.145, 8.41], [7.426, 0.163, 11.267], [7.412, 3.833, 11.854], [3.179, 1.261, 9.043], [2.888, 9.039, 12.165], [5.305, 6.587, 8.028], [0.532, 1.804, 12.231], [7.894, 6.068, 7.547], [4.336, 3.492, 10.489], [7.062, 10.428, 5.599], [5.756, 2.818, 10.02], [6.581, 5.103, 5.487], [7.075, 1.338, 7.797], [5.059, 8.904, 5.362], [7.426, 7.683, 5.527], [4.985, 8.193, 9.992], [1.984, 1.116, 12.302], [6.144, 0.289, 10.252], [8.076, 5.24, 11.318], [0.003, 4.905, 6.074], [1.467, 10.311, 6.824], [2.9, 5.617, 5.869], [6.392, 8.9, 7.667], [5.436, 4.038, 5.953], [4.122, 3.868, 12.018], [2.575, 6.463, 12.033], [8.395, 1.028, 10.246], [0.161, 3.307, 5.921], [8.515, 2.015, 5.748], [6.992, 6.398, 11.409], [4.396, 0.787, 12.599], [0.216, 1.928, 10.625], [3.065, 2.725, 9.789], [7.172, 2.746, 13.003], [6.051, 1.449, 9.1], [7.073, 1.446, 6.179], [10.377, 5.223, 7.673], [4.625, 1.343, 8.377], [3.629, 8.592, 6.033], [8.748, 5.042, 9.854], [6.535, 8.962, 6.028], [9.963, 1.967, 6.451], [4.356, 5.309, 8.292], [0.584, 3.31, 12.872], [9.2, 5.596, 5.353], [4.571, 1.581, 14.015], [3.172, 0.153, 10.209], [1.808, 7.852, 11.671], [10.264, 10.067, 9.483], [1.372, 5.433, 5.401], [4.016, 4.548, 5.282], [2.956, 5.472, 7.494], [5.168, 4.098, 7.568], [2.117, 0.875, 7.898], [10.148, 0.757, 13.123], [3.246, 7.139, 5.461], [9.157, 5.873, 8.526], [7.393, 1.19, 12.598], [4.311, 7.576, 23.718], [1.92, 10.393, 14.829], [0.813, 10.39, 23.674], [5.14, 6.634, 15.555], [4.817, 6.559, 19.641], [0.813, 3.77, 22.184], [4.313, 9.022, 22.196], [8.359, 3.011, 14.117], [6.065, 5.185, 21.702], [8.428, 7.149, 16.946], [7.852, 4.376, 19.858], [5.566, 6.85, 13.618], [4.312, 3.769, 22.186], [7.847, 9.012, 20.121], [1.087, 10.301, 17.682], [6.065, 10.435, 21.712], [0.812, 5.136, 23.658], [7.81, 10.389, 23.673], [7.815, 5.137, 23.659], [2.563, 5.184, 21.703], [0.622, 3.832, 19.956], [0.49, 8.099, 12.575], [2.662, 6.96, 19.744], [7.81, 2.332, 23.714], [9.241, 8.708, 17.731], [7.81, 7.576, 23.717], [7.397, 0.888, 16.196], [6.062, 6.432, 23.289], [3.948, 3.602, 16.42], [4.311, 2.33, 23.717], [0.813, 9.024, 22.199], [5.602, 0.525, 16.939], [0.43, 9.344, 14.093], [2.563, 2.655, 21.901], [9.563, 7.909, 21.907], [7.812, 9.023, 22.197], [9.561, 10.436, 21.717], [6.077, 8.257, 19.476], [6.062, 7.909, 21.906], [2.562, 10.436, 21.714], [9.562, 6.43, 23.289], [9.561, 1.188, 23.298], [2.562, 6.431, 23.289], [0.85, 9.289, 20.114], [9.803, 5.289, 19.612], [0.812, 2.332, 23.713], [9.558, 9.804, 19.334], [6.062, 1.184, 23.295], [9.561, 1.191, 18.81], [0.568, 1.657, 17.666], [9.89, 5.768, 17.634], [4.82, 0.434, 15.118], [7.207, 6.708, 18.554], [4.123, 8.953, 20.092], [6.095, 9.414, 17.989], [9.562, 2.657, 21.903], [4.316, 10.388, 23.67], [4.429, 3.785, 19.998], [4.314, 5.135, 23.659], [3.514, 5.267, 15.277], [8.845, 6.184, 15.072], [2.211, 3.149, 17.354], [2.532, 9.37, 16.375], [9.563, 5.184, 21.701], [6.061, 2.656, 21.902], [7.811, 3.771, 22.184], [2.563, 7.91, 21.906], [0.707, 6.595, 20.032], [2.548, 3.54, 19.385], [2.562, 1.186, 23.296], [5.378, 5.068, 17.11], [0.812, 7.576, 23.718], [9.181, 5.676, 12.45], [9.015, 9.415, 14.633], [2.357, 8.078, 18.184], [6.869, 7.624, 15.778], [2.563, 10.181, 19.384], [8.753, 0.978, 14.858], [0.988, 8.093, 15.626], [5.134, 2.393, 17.412], [2.524, 4.453, 13.379], [0.924, 5.038, 14.885], [3.463, 2.64, 14.641], [7.715, 7.634, 13.46], [10.18, 1.802, 15.921], [9.686, 4.662, 14.11], [5.994, 4.982, 19.186], [7.649, 9.24, 11.932], [5.805, 2.676, 13.858], [2.018, 1.602, 19.371], [3.656, 0.002, 17.672], [3.845, 7.967, 15.926], [1.481, 6.236, 16.63], [4.836, 6.749, 11.504]]}, "structure_after_r2SCAN": {"cell_angstrom": [10.5, 10.5, 29.0], "elements": "O Si Si O Si Si O O O O O O O O Si Si O Si O O Si O Si O O O O O O O O O Si Si Si Si O Si O O O O O O O O O Si Si Si O O Si O Si Si Si O O Si O Si O O O O O O O O Si O O O O Hf O Hf Hf O O Hf O O Hf O O O O O O O O O Hf O O O O Hf Hf O Hf Hf Hf O O Hf O Hf O O Hf Hf Hf O Hf O Hf Hf O Hf O O O O O O O O O O O O Hf O O Hf O O Hf Hf O O O O O O Zr Zr O O Tb O O Tb O Zr Zr O O O O O Tb Tb", "tags": "0011110101001001111010101000011110000011100111111000010001011110000010012121122121112112222211121212122112222122222112121111111221211112222112121111111111111111111111", "positions_angstrom": [[3.792, 8.636, 7.669], [7.759, 6.128, 5.936], [9.833, 1.192, 9.498], [2.797, 6.074, 18.324], [0.235, 8.626, 9.015], [3.024, 0.354, 11.823], [2.529, 9.743, 5.74], [4.286, 5.067, 9.864], [0.84, 8.974, 7.543], [9.659, 7.409, 8.939], [9.82, 1.981, 8.071], [0.315, 0.647, 6.051], [1.369, 8.137, 10.091], [5.934, 2.507, 5.645], [5.158, 8.145, 8.41], [7.489, 0.272, 11.225], [7.279, 3.917, 11.772], [3.177, 1.285, 9.032], [2.388, 9.394, 12.27], [5.305, 6.587, 8.028], [0.583, 2.1, 12.098], [7.894, 6.068, 7.547], [4.366, 3.506, 10.458], [7.062, 10.428, 5.599], [5.769, 2.826, 9.983], [6.581, 5.103, 5.487], [7.075, 1.338, 7.797], [5.059, 8.904, 5.362], [7.426, 7.683, 5.527], [4.983, 8.236, 9.99], [2.119, 1.628, 12.184], [6.195, 0.296, 10.221], [8.114, 5.244, 11.296], [0.003, 4.905, 6.074], [1.467, 10.311, 6.824], [2.9, 5.617, 5.869], [6.392, 8.9, 7.667], [5.436, 4.038, 5.953], [4.216, 3.923, 11.983], [2.651, 6.706, 12.016], [8.416, 1.206, 10.242], [0.161, 3.307, 5.921], [8.515, 2.015, 5.748], [7.135, 6.501, 11.244], [4.373, 0.842, 12.583], [0.28, 2.043, 10.502], [3.089, 2.765, 9.747], [7.156, 2.827, 12.941], [6.056, 1.454, 9.086], [7.073, 1.446, 6.179], [10.377, 5.223, 7.673], [4.625, 1.343, 8.377], [3.629, 8.592, 6.033], [8.828, 5.006, 9.852], [6.535, 8.962, 6.028], [9.963, 1.967, 6.451], [4.356, 5.309, 8.292], [0.553, 3.59, 12.744], [9.2, 5.596, 5.353], [4.523, 1.734, 13.944], [3.133, 0.202, 10.23], [1.674, 7.953, 11.667], [10.207, 10.103, 9.474], [1.372, 5.433, 5.401], [4.016, 4.548, 5.282], [2.956, 5.472, 7.494], [5.168, 4.098, 7.568], [2.117, 0.875, 7.898], [10.259, 0.991, 12.961], [3.246, 7.139, 5.461], [9.157, 5.873, 8.526], [7.356, 1.277, 12.54], [4.529, 8.352, 23.477], [2.01, 10.814, 14.579], [1.031, 11.166, 23.432], [5.339, 7.051, 15.396], [5.04, 7.21, 19.379], [1.031, 4.546, 21.942], [4.531, 9.798, 21.955], [8.377, 3.16, 13.963], [6.283, 5.961, 21.46], [8.707, 7.77, 16.697], [8.073, 5.034, 19.675], [5.774, 7.091, 13.463], [4.53, 4.546, 21.944], [8.04, 9.755, 19.883], [1.319, 11.011, 17.301], [6.282, 11.211, 21.47], [1.03, 5.912, 23.417], [8.028, 11.166, 23.431], [8.033, 5.913, 23.417], [2.781, 5.96, 21.461], [0.846, 4.576, 19.739], [0.332, 8.024, 12.577], [2.854, 7.656, 19.55], [8.028, 3.108, 23.473], [9.462, 9.347, 17.557], [8.028, 8.353, 23.476], [7.563, 1.215, 15.889], [6.279, 7.208, 23.047], [4.241, 4.006, 16.158], [4.528, 3.106, 23.475], [1.031, 9.8, 21.957], [5.802, 0.969, 16.736], [0.629, 9.565, 13.891], [2.781, 3.432, 21.66], [9.781, 8.685, 21.665], [8.03, 9.799, 21.956], [9.779, 11.212, 21.475], [6.307, 8.85, 19.298], [6.279, 8.685, 21.664], [2.78, 11.212, 21.473], [9.78, 7.207, 23.047], [9.779, 1.965, 23.056], [2.78, 7.208, 23.047], [1.036, 10.054, 19.869], [10.017, 6.031, 19.376], [1.03, 3.108, 23.472], [9.746, 10.514, 19.089], [6.28, 1.961, 23.054], [9.774, 1.878, 18.465], [0.819, 2.346, 17.387], [10.191, 6.444, 17.418], [4.764, 0.58, 15.068], [7.509, 7.317, 18.353], [4.39, 9.678, 19.871], [6.286, 9.861, 17.719], [9.779, 3.433, 21.661], [4.534, 11.164, 23.429], [4.647, 4.46, 19.764], [4.531, 5.912, 23.417], [3.779, 5.597, 14.965], [8.991, 6.415, 15.009], [2.497, 3.862, 17.122], [2.798, 9.921, 16.142], [9.781, 5.96, 21.46], [6.278, 3.433, 21.661], [8.029, 4.547, 21.942], [2.781, 8.686, 21.665], [0.909, 7.334, 19.844], [2.759, 4.225, 19.174], [2.78, 1.963, 23.055], [5.582, 5.552, 16.911], [1.03, 8.352, 23.476], [9.125, 5.62, 12.517], [9.313, 9.733, 14.662], [2.575, 8.847, 18.05], [7.071, 8.035, 15.546], [2.781, 10.85, 19.152], [9.093, 1.31, 14.79], [1.234, 8.536, 15.483], [5.45, 2.859, 17.168], [2.547, 4.629, 13.244], [1.089, 5.334, 14.768], [3.486, 2.858, 14.565], [7.975, 7.702, 13.239], [10.32, 2.718, 15.663], [9.789, 4.754, 14.265], [6.237, 5.618, 18.977], [7.884, 9.367, 11.821], [5.814, 2.768, 13.848], [2.206, 2.29, 19.069], [3.87, 0.597, 17.474], [3.881, 8.231, 15.81], [1.866, 6.668, 16.336], [4.958, 6.728, 11.451]]}, "notes_on_the_results": {"known_limit": "Where our DFT code holds a lanthanide's 4f shell in the core, it uses pslibrary's PAW files with an added f projector. That projector was set by agreement with VASP, so a repeat in VASP isn't wholly independent. "}, "run_times": ["melt and quench of 2 cells with the learned potential PET-MAD, 64 runs (166 atoms): 2,493 to 5,575 s each on 4 vCPUs (AMD EPYC, Intel Xeon).", "r²SCAN relaxation in our DFT code, 127 runs (166 atoms): 112 to 939 s each on 16 vCPUs (AMD EPYC, Intel Xeon).", "HSE06 single point in our DFT code, 4 runs (166 atoms): 434 to 899 s each on 16 vCPUs (AMD EPYC, Intel Xeon)."]}